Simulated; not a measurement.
{"formula": "CuCdGaS3", "space_group": "Cm", "property": "point defect", "of": {"defect": "Ga vacancy"}, "method": {"name": "HSE06 supercell at one k-point, with the atoms held where r²SCAN left them after a search in PBEsol, and corrected for its size", "program": "VASP 6.6.1, with our DFT code for the band gap and the permittivities, and pydefect 0.10.1 for the correction", "known_error": "This sort of defect wasn't checked systematically, but donors' levels deeper than 0.1 eV were 0.3 eV from measured ones on average, and anion vacancies' 0.5 eV."}, "notes": ["Charges from +3 to −3 were calculated, in a supercell of 48 atoms whose images lie 9.5 Å apart. There, at one mean-value k-point, away from Γ, VASP relaxed 34 defect structures with PBEsol, and then, with r²SCAN, the best at each charge that the defect held. A relaxation stops, often at its first step in the second functional, once it is predicted to gain under 4 meV more in the first or 8 meV in the second, and that gain is counted. One that runs out of steps may have up to 50 meV left. The size correction (after Kumagai and Oba) uses a static permittivity of 9.8 to 11.1 by axis.", "VASP then ran HSE06 on six of the defect's structures and on the perfect cell, with the atoms held. Those are the states that were stable in r²SCAN or might become so, and the hybrid hasn't tested any other charge. The valence-band top is the perfect cell's highest level, moved by r²SCAN's step from its k-point to the true top, and the gap of 1.4 eV is HSE06's by our DFT code.", "Only the nearest neighbours are listed, so longer bonds may be left out.", "The remaining notes are on the crystal's structure and ground state.", "r²SCAN puts Cu's and Ag's filled d levels too high, so such a compound's gap is typically 0.6 to 1.1 eV too narrow, and can close."], "caution": "Some of these results are doubtful; see the notes after them.", "values": {"host_band_gap_eV": 1.42, "further_charges_may_be_stable": true}, "structure": {"cell": {"a": 12.859, "b": 3.847, "c": 5.548, "beta": 115.39}, "sites": [["Cu", "2a", 0, 0, 0], ["Cd", "2a", 0.3315, 0, 0.3166], ["Ga", "2a", 0.6579, 0, 0.6318], ["S", "2a", 0.1497, 0, 0.87], ["S", "2a", 0.5075, 0, 0.2279], ["S", "2a", 0.8307, 0, 0.6121]], "relaxed_in": "r²SCAN", "starting_structure": "a calculated one, made by putting other elements into a structure from the Materials Project or the Crystallography Open Database and relaxing it with the learned potential PET-OMat"}, "ground_state": {"method": "r²SCAN", "program": "our DFT code", "energy_above_hull_meV_per_atom": 28, "magnetic_order": "none"}, "notes_on_the_results": {"notes": ["As the Fermi level rises through the gap, the defect's charge goes from 0 to −1, then −2, then −3. (0/−1) lies 0.24 eV above the valence-band top and 1.17 eV below the conduction-band bottom. (−1/−2) lies 1.00 eV above the valence-band top and 0.41 eV below the conduction-band bottom. (−2/−3) lies 1.28 eV above the valence-band top and 0.13 eV below the conduction-band bottom. No positive state was found to be stable in the gap (though the crossing (+1/0) lies only 0.08 eV inside the valence band).", "Counting from the valence-band top, the study from r²SCAN's energies, in the same gap, has (0/−2) at 0.54 eV; (−2/−3) at 1.40 eV. Not all of that study's levels are settled.", "At a charge of −3, its 4 nearest S (at first 2.25 to 2.36 Å away) move about 0.05 Å inwards. At a charge of −2, with one unpaired electron and 82% of the atoms' spin on one S and two Cu, its 4 nearest S (at first 2.25 to 2.36 Å away) move about 0.05 Å inwards. At a charge of −1, one S atom nearby moves 1.3 Å towards the site, and then has 1 S at 2.12 Å and 2 Cd at 2.58 Å. At a charge of 0, with one unpaired electron and 58% of the atoms' spin on two Cu and one S, one S atom nearby moves 1.4 Å towards the site, and then has 1 S at 2.11 Å.", "At a charge of −1 or above, the vacancy's holes can bond the anions around it in many ways. So further starting structures brought those anions together, or moved one towards the empty site. The most promising new structures, if any, were also relaxed in r²SCAN, and count where it finds them clearly lower. A still lower one isn't ruled out. That near the conduction-band bottom, and at so high a charge, (−2/−3) may not lie in the gap at all, given the error of the correction for the cell's size.", "The study in r²SCAN has these doubts, which the hybrid hasn't tested. With the Fermi level at the conduction-band bottom, Cu on Ga's site and a distant vacancy of Cu together cost 1.4 eV less, so there this vacancy may turn into such a pair."]}, "run_times": {"this_property": ["Our DFT code, r²SCAN single point (6 atoms, 64 k-points): 9 s on 4 vCPUs (AMD EPYC).", "Our DFT code, HSE06 single point with band energies (6 atoms, 135 k-points, bands at 1 k-point): 70 s on 16 vCPUs (AMD EPYC).", "Our DFT code, r²SCAN single point with band energies (6 atoms, 144 k-points, bands at 4 k-points): 10 s on 4 vCPUs (AMD EPYC).", "Our DFT code, r²SCAN DFPT Γ-point phonons, permittivity and Born charges with their ground state (6 atoms, 320 k-points, further k-points of its own for the field's response): 63 s on 16 vCPUs (AMD EPYC).", "pydefect, finite-size charge corrections, 51 runs: 2 to 4 s each on 4 vCPUs, summing to 2.3 min.", "Its runs, timed or not, include those on the perfect crystal, and the semilocal search for the defect's structures."]}}